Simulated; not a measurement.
{"formula": "SrTi4(PO4)6", "space_group": "R-3", "property": "lattice thermal conductivity", "of": {"temperature_K": 300}, "method": {"name": "the phonons' Boltzmann equation with three-phonon, four-phonon and isotope scattering, and wave-like tunnelling between branches, on forces from r²SCAN", "program": "The DFT code, phono3py 4.13 and FourPhonon 1.3, with our own scripts for the force constants", "known_error": "In our test of r²SCAN near 300 K on 7 crystals with such strongly damped phonons, it was typically a factor of 1.4 from the measured value, and mostly too low."}, "notes": ["The crystal is taken as perfectly ordered, and any mixing of its elements on one kind of site, as in a solid solution, would usually lower the conductivity, and greatly if their masses differ widely.", "The conductivity is a mean over directions, for the perfect lattice as it is at 0 K, whether or not that survives to this temperature.", "The force constants were fitted to the forces in 48 randomly displaced supercells, with Born charges found by perturbation theory with r²SCAN.", "The strongest bonds set the cubic forces' share, which says little of a loosely held atom.", "The carriers' medians are weighted by the heat that each mode carries, and that of the free path needn't be the product of the other two. These medians follow whichever modes still carry the heat, so more scattering can raise them.", "Branches are counted from the lowest at each wavevector.", "The phonons' mesh has 225 wavevectors, and a listed mode's share of the heat is that of all its equivalent wavevectors together. The modes nearest Γ also stand for the longer waves that the mesh misses, so their shares, and those of the lowest frequencies, depend on the mesh. The four-phonon rates are sampled at random, so the lifetime and share of a mode that is scattered mostly that way can be far off.", "Tunnelling between branches is in the conductivity, and is left out of the shares of the heat and of the medians.", "The grains' walls are taken to scatter every phonon. The values by axis within one grain have the bulk crystal's tunnelling.", "An element's sites are numbered in the order in which the structure lists them.", "Wavevectors q are in the reciprocal axes of the conventional cell.", "The remaining notes are on the crystal's structure and ground state.", "In a wide-gap oxide of Ti, V, Nb, Ta, Mo or W, the gap in r²SCAN is typically 0 to 15% below the measured edge of absorption, by our tests."], "caution": "Some of these results are doubtful; see the notes after them.", "structure": {"cell": {"a": 8.323, "c": 22.684}, "sites": [["Sr", "3a", 0, 0, 0], ["Ti", "6c", 0, 0, 0.1492], ["Ti", "6c", 0, 0, 0.3548], ["P", "18f", 0.003, 0.2856, 0.7482], ["O", "18f", 0.0142, 0.1889, 0.0908], ["O", "18f", 0.0142, 0.8187, 0.1942], ["O", "18f", 0.0716, 0.2179, 0.4002], ["O", "18f", 0.0767, 0.2187, 0.6976]], "relaxed_in": "r²SCAN", "starting_structure": "a calculated one from the Materials Project"}, "values": {"conductivity_W_per_m_K": 1.4, "conductivity_by_axis_W_per_m_K": {"a": 1.4, "b": 1.4, "c": 1.5}, "isotopically_pure_conductivity_W_per_m_K": 1.4, "conductivity_in_100_nm_grains_W_per_m_K": 1.4, "conductivity_by_axis_within_one_100_nm_grain_W_per_m_K": {"a": 1.3, "b": 1.3, "c": 1.5}, "frequency_below_which_heat_is_carried_in_100_nm_grains_cm-1": {"50%": 128, "90%": 398}, "percent_of_heat_by_the_lowest_three_branches_in_100_nm_grains": 24, "lattice_thermal_diffusivity_mm2_per_s": 0.68, "isochoric_heat_capacity_MJ_per_m3_K": 2.07, "heat_carriers": {"median_free_path_nm": 1.7, "median_speed_km_per_s": 2.0, "median_lifetime_ps": 0.94, "percent_of_heat_capacity_that_carries_half_the_heat": 5.1}, "frequency_below_which_heat_is_carried_cm-1": {"50%": 122, "90%": 389}, "percent_of_heat_by_frequency_cm-1": {"0 to 50": 23, "50 to 100": 19, "100 to 150": 19, "150 to 200": 12, "200 to 250": 8, "250 to 300": 5, "300 to 350": 2, "350 to 400": 3, "400 to 450": 4, "450 to 500": 3, "over 500": 2}, "percent_of_heat_by_branch": {"1": 6, "2": 10, "3": 12, "4": 6, "5": 5, "6": 2, "7 to 105": 58}, "modes_that_carry_the_most_heat": [{"branch": 3, "at": "q = (0, 0, 1/3)", "equivalent_wavevectors": 2, "frequency_cm-1": 36, "speed_km_per_s": 7.2, "lifetime_ps": 11, "percent_of_heat": 6.3}, {"branch": 2, "at": "q = (1/5, 0, 0)", "equivalent_wavevectors": 6, "frequency_cm-1": 41, "speed_km_per_s": 4.3, "lifetime_ps": 2.2, "percent_of_heat": 2.8}, {"branch": 2, "at": "q = (0, 0, 1/3)", "equivalent_wavevectors": 2, "frequency_cm-1": 22, "speed_km_per_s": 4.0, "lifetime_ps": 5.7, "percent_of_heat": 2.1}, {"branch": 1, "at": "q = (0, 0, 1/3)", "equivalent_wavevectors": 2, "frequency_cm-1": 22, "speed_km_per_s": 4.0, "lifetime_ps": 5.7, "percent_of_heat": 2.1}, {"branch": 5, "at": "q = (0, 1/5, 1/3)", "equivalent_wavevectors": 6, "frequency_cm-1": 75, "speed_km_per_s": 5.2, "lifetime_ps": 1.2, "percent_of_heat": 1.8}, {"branch": 2, "at": "q = (0, 1/5, 1/3)", "equivalent_wavevectors": 6, "frequency_cm-1": 37, "speed_km_per_s": 2.6, "lifetime_ps": 4.2, "percent_of_heat": 1.6}, {"branch": 1, "at": "q = (1/5, 0, 0)", "equivalent_wavevectors": 6, "frequency_cm-1": 36, "speed_km_per_s": 2.4, "lifetime_ps": 3.7, "percent_of_heat": 1.5}, {"branch": 5, "at": "q = (1/5, 0, 1/3)", "equivalent_wavevectors": 6, "frequency_cm-1": 65, "speed_km_per_s": 4.6, "lifetime_ps": 1.2, "percent_of_heat": 1.4}], "heat_capacity_weighted_anharmonic_linewidth_percent_of_frequency": 4.2, "cubic_forces_at_classical_thermal_displacements_percent_of_harmonic": 13, "four_phonon_percent_of_heat_carrying_phonons_scattering": 21, "tunnelling_percent_of_conductivity": 48}, "ground_state": {"method": "r²SCAN", "program": "dft", "energy_above_hull_meV_per_atom": 0, "magnetic_order": "none"}, "notes_on_the_results": {"notes": ["The conductivity would be 25% higher without four-phonon scattering, and 1% higher in the relaxation-time approximation.", "Our own correction for the longest sound waves, which phono3py's mesh samples poorly, gives 2% of the conductivity.", "Tunnelling isn't calculated again for the mean values without four-phonon scattering, with one isotope of each element and in grains, but is held at 0.68 W/(m K).", "By the fitted force constants, the lowest optical mode at Γ is 51 cm⁻¹, moving the atoms mostly perpendicular to c, with 72% of its kinetic energy on Sr and 23% on O (14% on O4); and the lowest mode of the waves that double the cell, at q = (0, 1/2, 1), is 23 cm⁻¹, moving the atoms mostly perpendicular to c, with 69% of its kinetic energy on Sr and 26% on O (11% on O4). Under 40 cm⁻¹ the fit can be off by tens of cm⁻¹, and can hide a weak instability.", "At 300 K its phonons are strongly damped. Heat then also shifts their frequencies, which is left out, and can change the value by a third or more.", "A separate calculation of its harmonic spectrum, by frozen waves, found no imaginary mode at its own wavevectors."]}, "run_times": {"this_property": ["Drawing of randomly displaced supercells: 4 s on 4 vCPUs (AMD EPYC).", "r²SCAN single point, 52 runs: from 7 s (105 atoms, 2 k-points) to 43 s (175 atoms, 4 k-points) on 16 vCPUs (AMD EPYC), summing to 18 min.", "r²SCAN DFPT permittivity and Born charges with their ground state (35 atoms, 25 k-points, further k-points of its own for the field's response): 27 s on 16 vCPUs (AMD EPYC).", "phono3py and FourPhonon, phonon Boltzmann transport with three-phonon scattering and randomly sampled four-phonon processes, after a fit of force constants to given forces (35 atoms, 225 three-phonon q-points): 9.0 min on 16 vCPUs (Intel Xeon).", "Together these used 7.3 vCPU-hours."]}}